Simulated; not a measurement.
{"formula": "Y6ZnS5", "space_group": "C2/m", "property": "orbital make-up of the electronic states", "method": {"name": "r²SCAN, with Löwdin's projections of the states", "program": "our DFT code", "known_error": "In our tests on 61 crystals, our DFT code and VASP agreed within 0.05 eV on a centre and 1 point on a share nine times in ten, but another choice of orbitals often changes a share by 10 to 60% of itself, and typically moves a centre by 0.1 eV, or by 0.3 for an early metal's d and 0.7 for a metal's p."}, "notes": ["Our DFT code projects the states on free atoms' orbitals, made orthogonal by Löwdin's method, and our own script averages over energy, so counts and shares are approximate.", "A shell's centre is the mean energy of the middle 80% of its filled states, over all its element's atoms, and its marks are the means around their 10% and 90% points. Its count includes its share of the bonds, so a formally empty shell has one too.", "In our tests against measurement (in arXiv:1505.05245 and arXiv:2007.11150), r²SCAN put the d states of Zn and Cd 1.6 to 3.2 eV too high.", "Energies are from the Fermi level, and states are counted down to −17 eV. A shell may have gaps between its marks, so its centre is a mean and needn't be a level. Weight in a distant band can pull a mark far out, and the centre too.", "Densities of states are of both spins, and are converged to about 5%, except beside narrow peaks and in dips. Those at the Fermi level are averaged over about 0.1 eV, so beside a steep edge they take in its tail.", "The rest of the states lies in shells that aren't named, such as most elements' outer s, or in no orbital, as between the atoms. Most metals' empty p shells aren't projected on, so their neighbours' counts and shares take in part of that weight.", "The d shell of Y is wide enough to take in part of the neighbours' states, so its weight in the filled states and at the Fermi level can be too high."], "structure": {"cell": {"a": 6.853, "b": 11.845, "c": 6.845, "beta": 109.44}, "sites": [["Y", "4i", 0.2492, 0, 0.7519], ["Y", "8j", 0.2516, 0.334, 0.7522], ["Zn", "2a", 0, 0, 0], ["S", "2d", 0, 0.5, 0.5], ["S", "4g", 0, 0.3339, 0], ["S", "4h", 0, 0.1689, 0.5]], "relaxed_in": "r²SCAN", "starting_structure": "a calculated one from the Alexandria database"}, "values": {"filled_shells": {"Y 4d": {"electrons_per_atom": 2.2, "centre_eV": null, "lower_mark_eV": null, "upper_mark_eV": -0.5}, "Zn 3d": {"electrons_per_atom": 9.9, "centre_eV": -7.38, "lower_mark_eV": -7.4, "upper_mark_eV": -7.3}, "S 3p": {"electrons_per_atom": 4.7, "centre_eV": -5.25, "lower_mark_eV": -6.3, "upper_mark_eV": -4.4}}, "states_at_the_fermi_level_per_eV_per_atom": 0.32, "mean_states_per_eV_per_atom_in_ranges_from_the_fermi_level": {"−1.5 to 0 eV": 0.43, "−0.3 to 0 eV": 0.3, "0 to 0.3 eV": 0.37, "0 to 1.5 eV": 0.49}, "shares_at_the_fermi_level_percent": {"Y 4d": 76, "S 3p": 9, "the rest": 15}, "states_at_the_fermi_level_per_eV_per_atom_of_its_element": {"Y 4d": 0.49, "Zn 3d": 0.016, "S 3p": 0.067}}, "ground_state": {"method": "r²SCAN", "program": "our DFT code", "energy_above_hull_meV_per_atom": 0, "magnetic_order": "none"}, "notes_on_the_results": {"notes": ["Part of Y 4d lies far down, among the s bands, which pull its lower mark down to −9.9 eV, and can pull its centre too, which comes out at −3.31 eV, so neither is given as a value.", "Within 1.5 eV of the Fermi level the density of states, per eV and atom and averaged over about 0.1 eV, is highest (0.77) at −0.85 eV. It stays above half of that from −1.38 to −0.63 eV. Within 1.5 eV of the Fermi level it is lowest (0.22) at the lower end of that range."]}, "run_times": {"this_property": ["Our DFT code, r²SCAN single point with density of states (12 atoms, 6×6×6 k-mesh, 1,440-point k-mesh for the density of states): 47 s on 16 vCPUs (AMD EPYC)."]}}